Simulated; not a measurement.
{"material": "amorphous SiO₂/largely crystalline HfO₂ with an oxide layer of 75% U and 25% B", "family": "dipole layers between amorphous silica and largely crystalline hafnia", "design": {"dopant": "U", "codopant": "B", "share": 25}, "added_cations_1e14_per_cm2": {"B": 1.81, "U": 5.44}, "method": "Learned potentials made this structure. NEP89 quenched the two films, and PET-MAD relaxed them, and then, with every mass set to 25 u, melted the middle of the stack at 5000 K, held it at 3200 K for 4.5 ps, cooled it to 1400 K in 9 ps and then to 100 K, and relaxed it. r²SCAN at 500 eV (PAW, Γ point, dipole correction) then relaxed it for up to 12 steps, towards 0.12 eV/Å. Atoms tagged 0 stayed where the potentials put them, and those tagged 2 moved as one body. The undoped stacks' and crystalline oxides' values were calculated beforehand in the DFT code, with the same PAW files. A threshold shift is the vacuum step of a blank, which is the same stack with a layer of HfO₂, less this stack's.", "check_against_measurements": "This method missed its check: for six elements, differences between mean shifts were 0.32 V off, where 0.25 was allowed and predicting no change gives 0.44. That supports a large change's direction, and not its size. The other quantities are unchecked. No measured shift was compared for B. No measured shift was compared for U.", "limits": "There is no silicon channel, gate metal or fixed charge, and the layer was put at the interface by hand. The potentials have no explicit long-range electrostatics. PET-MAD's energies favour large dipoles more than r²SCAN's do, so it probably exaggerates differences between layers. The slab's free faces can set its gap. The melt's height is fixed by an assumed volume for each oxide, which the added thickness mostly repeats.", "note": "This is one small glass. Its step scatters from glass to glass by 0.6 to 1.2 V, depending on the layer, so only the mean of many is a prediction. A state's shares are as the DFT code divides it among the atoms, and another division would give other shares.", "zero_of_the_shifts": "The blank only adds HfO₂ to HfO₂, which should shift nothing, yet its vacuum step lies 0.26 ± 0.05 V from that of the stack with no layer, for an unknown cause. So the zero of these shifts is unsure by about that much, and those from the blank were mostly more negative than the measured ones.", "threshold_shift_of_all_cells_V": {"mean": -0.336, "standard_error": 0.064, "cells": 117, "mean_from_the_stack_with_no_layer": -0.076}, "r2SCAN": {"vacuum_step_hafnia_less_silica_eV": -1.425, "slab_gap_eV": 1.292, "highest_filled_state_shares": {"O": 0.95, "Si": 0.0, "Hf": 0.04, "U": 0.0, "B": 0.0}, "lowest_empty_state_shares": {"O": 0.09, "Si": 0.0, "Hf": 0.0, "U": 0.91, "B": 0.0}, "threshold_shift_V": -0.167, "largest_force_left_eV_per_angstrom": 0.187, "dopants": {"B": {"effective_coordination_number": 2.99, "oxygen_bond_angstrom": 1.379, "share_of_its_oxygens_on_Si": 0.17, "share_of_its_oxygens_on_Hf": 0.5}, "U": {"effective_coordination_number": 4.36, "oxygen_bond_angstrom": 2.007, "share_of_its_oxygens_on_Si": 0.33, "share_of_its_oxygens_on_Hf": 0.37}}, "Si_O_Si_bridges": 42, "oxygens_on_one_Si": 12, "O_O_bonds": 0}, "structure_from_the_learned_potentials": {"cell_angstrom": [10.5, 10.5, 30.0], "elements": "O O O Si O Si O Si O O O Si Si O Si O Si O O Si O O O Si Si O O O Si Si O Si O Si O Si O Si O Si O O Si O Si O O O O Si O O O O O O O O O O Si O Si O Si O O O O O Si O O O O O Hf O Hf Hf Hf Hf O O O O Hf O O Hf O O Hf O O Hf O O Hf O O O Hf O O O O Hf O Hf Hf O O O Hf O Hf O Hf O Hf O O Hf O O O O O O O O O O Hf Hf O Hf O Hf O O Hf O O U U O O O O O O O U O O O O U O U B O O O U O B O O O O", "tags": "00010110010111000001011011011100011010101001101101001010110000110101000111112111221121212222221222112111212122122211121211122221211211212212211211111111111111111111111111111", "positions_angstrom": [[5.747, 2.725, 7.658], [1.735, 3.892, 5.69], [0.318, 4.396, 7.836], [6.308, 3.042, 9.116], [6.294, 5.914, 7.519], [4.476, 2.937, 11.405], [1.718, 3.964, 10.073], [0.259, 4.372, 6.209], [9.318, 0.576, 5.428], [9.341, 3.737, 14.013], [5.131, 6.697, 5.423], [10.217, 6.096, 11.648], [0.973, 5.082, 9.185], [0.298, 5.596, 15.778], [8.843, 1.992, 6.088], [10.344, 5.91, 5.806], [7.461, 5.685, 8.621], [9.013, 8.357, 6.068], [1.593, 8.544, 7.792], [6.859, 8.048, 10.634], [6.5, 4.325, 5.468], [5.925, 8.998, 9.646], [0.228, 7.605, 11.811], [5.953, 2.95, 6.07], [2.748, 7.745, 8.669], [6.004, 7.776, 11.984], [3.918, 0.04, 8.655], [10.242, 5.707, 10.065], [8.242, 4.377, 13.053], [4.442, 9.579, 9.86], [9.634, 3.344, 5.598], [9.035, 6.769, 6.27], [1.346, 0.962, 8.461], [0.557, 8.748, 12.923], [5.635, 2.078, 12.188], [6.416, 5.857, 5.889], [9.79, 0.289, 17.968], [2.049, 9.017, 6.31], [6.899, 1.782, 9.929], [10.226, 0.905, 8.491], [7.161, 6.612, 9.91], [4.352, 7.884, 7.762], [3.193, 3.701, 6.418], [2.073, 6.302, 8.908], [6.019, 5.042, 15.194], [0.735, 9.336, 5.452], [3.237, 8.472, 10.014], [6.888, 4.592, 13.922], [9.304, 1.963, 7.657], [7.153, 1.948, 11.54], [8.743, 6.346, 7.843], [9.842, 10.011, 7.765], [2.302, 1.363, 13.781], [4.4, 3.028, 5.505], [8.263, 8.882, 10.804], [3.531, 5.275, 6.899], [5.07, 3.586, 10.052], [0.227, 2.369, 11.947], [7.236, 1.981, 5.753], [2.794, 10.474, 6.417], [9.833, 9.723, 6.164], [7.792, 6.409, 5.315], [9.048, 10.255, 11.236], [8.781, 5.743, 12.334], [3.943, 6.858, 6.525], [9.668, 0.639, 10.004], [7.516, 4.09, 8.938], [0.839, 5.212, 12.389], [2.828, 7.73, 5.712], [3.059, 2.506, 7.54], [2.815, 0.906, 7.77], [7.927, 0.653, 12.027], [5.853, 8.266, 21.058], [2.544, 5.56, 20.136], [1.231, 9.04, 16.669], [9.372, 2.998, 21.001], [0.608, 5.723, 24.255], [4.458, 0.174, 20.157], [3.059, 5.156, 15.307], [9.076, 9.392, 19.397], [2.359, 8.388, 23.15], [7.606, 5.724, 24.255], [1.612, 3.255, 16.875], [0.093, 8.113, 18.814], [7.608, 6.976, 22.671], [5.777, 5.73, 20.481], [9.357, 8.387, 23.153], [5.953, 2.685, 21.006], [7.605, 4.252, 22.867], [5.854, 3.136, 23.157], [0.606, 9.502, 22.867], [9.355, 4.576, 24.682], [7.608, 0.472, 24.261], [7.605, 1.725, 22.679], [7.903, 2.839, 18.859], [0.607, 0.471, 24.261], [5.862, 9.824, 24.682], [2.357, 4.574, 24.685], [0.086, 3.44, 15.502], [0.474, 5.53, 18.666], [7.61, 9.505, 22.864], [9.31, 5.692, 20.697], [7.451, 6.73, 20.465], [0.165, 1.414, 15.653], [5.852, 1.768, 24.633], [9.369, 8.212, 21.037], [2.355, 7.016, 24.623], [0.594, 1.692, 20.597], [5.857, 7.019, 24.625], [4.106, 5.724, 24.253], [9.428, 4.336, 19.235], [4.103, 4.25, 22.865], [9.355, 9.823, 24.685], [9.358, 1.766, 24.633], [0.62, 6.943, 20.37], [0.537, 2.978, 19.073], [5.618, 9.342, 19.254], [2.354, 1.764, 24.636], [2.202, 4.306, 18.536], [5.854, 4.578, 24.679], [4.161, 2.014, 20.448], [4.508, 9.035, 14.08], [4.872, 3.928, 15.727], [2.355, 3.133, 23.16], [0.606, 6.975, 22.67], [4.107, 6.976, 22.67], [2.359, 9.822, 24.68], [7.451, 8.195, 19.035], [9.359, 7.017, 24.627], [7.984, 5.669, 18.495], [2.279, 7.997, 21.038], [0.607, 1.724, 22.678], [3.929, 2.872, 18.583], [9.501, 0.447, 20.692], [9.355, 3.136, 23.159], [4.066, 6.848, 20.512], [4.104, 1.725, 22.678], [5.86, 8.388, 23.151], [1.642, 0.561, 19.262], [4.109, 0.471, 24.26], [4.111, 9.504, 22.866], [2.356, 2.734, 21.044], [7.738, 1.708, 20.574], [0.607, 4.251, 22.868], [6.929, 5.648, 16.37], [0.477, 7.38, 16.345], [1.058, 0.881, 17.344], [3.716, 3.982, 12.388], [4.887, 1.186, 14.758], [2.921, 0.939, 16.646], [4.511, 10.072, 11.452], [7.856, 3.352, 11.847], [3.553, 6.371, 11.787], [6.943, 2.426, 16.707], [4.894, 1.805, 16.649], [2.772, 5.656, 17.161], [7.277, 0.13, 19.554], [1.813, 3.845, 14.369], [4.362, 7.885, 18.879], [4.076, 7.515, 13.027], [10.198, 9.996, 12.337], [3.626, 0.37, 13.073], [7.963, 2.884, 17.463], [5.379, 0.153, 17.511], [4.89, 6.072, 14.631], [0.104, 8.25, 14.389], [1.699, 3.372, 12.161], [2.163, 9.176, 12.824], [7.936, 6.152, 17.191], [3.266, 1.83, 11.297], [8.855, 7.053, 16.734], [2.521, 6.861, 14.484], [9.102, 3.532, 17.026]]}, "structure_after_r2SCAN": {"cell_angstrom": [10.5, 10.5, 30.0], "elements": "O O O Si O Si O Si O O O Si Si O Si O Si O O Si O O O Si Si O O O Si Si O Si O Si O Si O Si O Si O O Si O Si O O O O Si O O O O O O O O O O Si O Si O Si O O O O O Si O O O O O Hf O Hf Hf Hf Hf O O O O Hf O O Hf O O Hf O O Hf O O Hf O O O Hf O O O O Hf O Hf Hf O O O Hf O Hf O Hf O Hf O O Hf O O O O O O O O O O Hf Hf O Hf O Hf O O Hf O O U U O O O O O O O U O O O O U O U B O O O U O B O O O O", "tags": "00010110010111000001011011011100011010101001101101001010110000110101000111112111221121212222221222112111212122122211121211122221211211212212211211111111111111111111111111111", "positions_angstrom": [[5.747, 2.725, 7.658], [1.735, 3.892, 5.69], [0.318, 4.396, 7.836], [6.326, 3.045, 9.097], [6.294, 5.914, 7.519], [4.547, 3.054, 11.363], [1.728, 4.023, 10.061], [0.259, 4.372, 6.209], [9.318, 0.576, 5.428], [9.46, 4.05, 14.017], [5.131, 6.697, 5.423], [10.246, 6.237, 11.546], [0.979, 5.122, 9.15], [0.788, 5.725, 15.979], [8.843, 1.992, 6.088], [10.344, 5.91, 5.806], [7.461, 5.685, 8.621], [9.013, 8.357, 6.068], [1.593, 8.544, 7.792], [6.848, 8.059, 10.637], [6.5, 4.325, 5.468], [5.938, 9.009, 9.631], [0.324, 7.738, 11.642], [5.953, 2.95, 6.07], [2.767, 7.756, 8.66], [5.939, 7.762, 11.955], [3.918, 0.04, 8.655], [10.247, 5.784, 9.989], [8.325, 4.551, 13.004], [4.453, 9.579, 9.85], [9.634, 3.344, 5.598], [9.035, 6.769, 6.27], [1.346, 0.962, 8.461], [0.644, 8.85, 12.783], [5.707, 2.216, 12.169], [6.416, 5.857, 5.889], [10.005, 0.35, 17.687], [2.049, 9.017, 6.31], [6.938, 1.823, 9.949], [10.226, 0.905, 8.491], [7.167, 6.63, 9.906], [4.352, 7.884, 7.762], [3.193, 3.701, 6.418], [2.103, 6.311, 8.894], [6.116, 5.217, 15.13], [0.735, 9.336, 5.452], [3.26, 8.466, 10.018], [6.945, 4.764, 13.833], [9.304, 1.963, 7.657], [7.232, 2.05, 11.546], [8.743, 6.346, 7.843], [9.842, 10.011, 7.765], [2.349, 1.514, 13.692], [4.4, 3.028, 5.505], [8.232, 8.924, 10.871], [3.531, 5.275, 6.899], [5.105, 3.651, 9.988], [0.276, 2.528, 11.996], [7.236, 1.981, 5.753], [2.794, 10.474, 6.417], [9.833, 9.723, 6.164], [7.792, 6.409, 5.315], [9.036, 10.306, 11.24], [8.8, 5.917, 12.238], [3.943, 6.858, 6.525], [9.648, 0.672, 9.998], [7.516, 4.09, 8.938], [0.82, 5.34, 12.324], [2.828, 7.73, 5.712], [3.059, 2.506, 7.54], [2.815, 0.906, 7.77], [7.956, 0.732, 12.055], [6.162, 8.434, 20.813], [2.846, 5.703, 20.147], [1.383, 9.437, 16.279], [9.696, 3.125, 20.777], [0.919, 5.899, 24.027], [4.767, 0.277, 19.928], [3.131, 5.263, 15.563], [9.374, 9.504, 19.158], [2.67, 8.564, 22.922], [7.918, 5.9, 24.027], [2.058, 3.601, 16.698], [0.402, 8.176, 18.504], [7.92, 7.152, 22.444], [6.067, 5.879, 20.27], [9.668, 8.563, 22.925], [6.266, 2.808, 20.787], [7.917, 4.428, 22.64], [6.166, 3.312, 22.929], [0.918, 9.678, 22.64], [9.667, 4.752, 24.454], [7.92, 0.647, 24.033], [7.916, 1.901, 22.452], [8.137, 2.962, 18.68], [0.919, 0.646, 24.034], [6.173, 10.0, 24.455], [2.669, 4.75, 24.457], [0.292, 3.762, 15.426], [0.836, 5.525, 18.712], [7.921, 9.681, 22.636], [9.535, 5.823, 20.529], [7.729, 6.876, 20.258], [0.409, 1.739, 15.579], [6.164, 1.944, 24.406], [9.717, 8.363, 20.79], [2.667, 7.192, 24.395], [0.871, 1.794, 20.391], [6.168, 7.195, 24.397], [4.417, 5.9, 24.025], [9.686, 4.475, 19.069], [4.415, 4.426, 22.637], [9.666, 9.998, 24.458], [9.67, 1.942, 24.406], [0.953, 7.068, 20.204], [0.739, 2.928, 18.743], [5.934, 9.469, 18.99], [2.666, 1.94, 24.408], [2.542, 4.341, 18.62], [6.166, 4.754, 24.451], [4.497, 2.09, 20.307], [4.659, 9.255, 14.092], [5.026, 4.05, 15.683], [2.666, 3.309, 22.932], [0.918, 7.151, 22.442], [4.419, 7.152, 22.442], [2.671, 9.998, 24.453], [7.764, 8.323, 18.778], [9.671, 7.193, 24.399], [8.281, 5.82, 18.297], [2.573, 8.192, 20.795], [0.918, 1.9, 22.45], [4.294, 2.93, 18.429], [9.795, 0.571, 20.459], [9.666, 3.312, 22.931], [4.372, 7.02, 20.291], [4.416, 1.901, 22.45], [6.171, 8.564, 22.923], [1.855, 0.595, 19.048], [4.421, 0.647, 24.033], [4.423, 9.68, 22.639], [2.645, 2.927, 20.709], [8.045, 1.822, 20.366], [0.918, 4.426, 22.64], [7.071, 5.85, 16.252], [0.714, 7.674, 16.155], [1.278, 1.06, 17.188], [3.805, 4.133, 12.284], [4.952, 1.384, 14.573], [3.238, 1.107, 16.552], [4.53, 10.112, 11.428], [7.984, 3.428, 11.868], [3.272, 6.553, 12.13], [7.166, 2.608, 16.521], [5.11, 1.995, 16.558], [3.379, 5.677, 17.436], [7.586, 0.245, 19.353], [1.969, 4.091, 14.247], [4.656, 8.046, 18.64], [4.088, 7.716, 13.165], [10.238, 10.092, 12.3], [3.761, 0.566, 13.047], [8.175, 3.065, 17.299], [5.726, 0.32, 17.254], [4.918, 6.211, 14.654], [0.152, 8.257, 14.21], [1.767, 3.525, 12.149], [2.245, 9.293, 12.836], [8.167, 6.292, 16.995], [3.36, 1.914, 11.28], [9.111, 7.13, 16.453], [2.594, 7.173, 14.947], [9.294, 3.76, 16.884]]}, "run_times": ["melt and quench of 2 cells with the learned potential PET-MAD, 64 runs (173 atoms): 2,401 to 6,276 s each on 4 vCPUs (AMD EPYC, Intel Xeon).", "r²SCAN relaxation, 126 runs (173 atoms): 574 to 7,458 s each on 16 vCPUs (AMD EPYC, Intel Xeon).", "HSE06 single point, 4 runs (173 atoms): 693 to 2,666 s each on 16 vCPUs (AMD EPYC, Intel Xeon)."]}